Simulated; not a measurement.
{"formula": "MgFeF4", "space_group": "P-1", "property": "magnetic ground state among collinear orders", "method": {"name": "r²SCAN+U (U = 2.5 eV on Fe)", "program": "dft", "known_error": "On oxides and halides with a U in our tests, it told rightly whether a magnet has a net moment or is an antiferromagnet in 158 of 184, missed measured ordered moments by 0.3 μB on average, and gave an order to 10 of 11 that really have none. Its competing phases and elements may have used any of our builds. Put on one zero, their energies agreed within 0.13 meV per atom in nine of ten, but about one magnetic run in fifty ended in another state."}, "notes": ["The moments are spins alone, and a site's is that within a sphere whose radius is about 0.4 of its atom's shortest bond.", "A label such as Fe1 counts that element's sites, in the structure's order.", "In our tests on five chlorides and bromides, the gap in r²SCAN with a U was up to 1.5 eV too narrow. We have tested no fluoride, whose gap may be several eV too narrow."], "caution": "Some of these results are doubtful; see the notes after them.", "values": {"magnetic_order": "ferrimagnetic", "kind_of_order_is_decided_in_this_method": true, "net_moment_μB_per_formula_unit": 0.0, "site_moments_μB": {"Fe1": 3.39, "Fe2": -3.41, "F1": -0.04, "F2": 0.04}, "list_of_orders": [{"order": "spins opposed in all of the Fe1–Fe2 pairs at 3.70 Å, all at 3.73 Å, none of the Fe1–Fe1 pairs at 5.02 Å and none of the Fe1–Fe2 pairs at 5.14 Å", "energy_meV_per_magnetic_atom": -2.6}, {"order": "the ground state's order (spins opposed in all of the Fe1–Fe2 pairs at 3.70 Å, all at 3.73 Å, none of the Fe1–Fe1 pairs at 5.02 Å and all of the Fe1–Fe2 pairs at 5.14 Å)", "energy_meV_per_magnetic_atom": -2.5}, {"order": "spins opposed in none of the Fe1–Fe2 pairs at 3.70 Å, all at 3.73 Å, all of the Fe1–Fe1 pairs at 5.02 Å and none of the Fe1–Fe2 pairs at 5.14 Å", "energy_meV_per_magnetic_atom": -2.5}, {"order": "parallel spins", "energy_meV_per_magnetic_atom": 0}]}, "structure": {"cell": {"a": 5.015, "b": 5.492, "c": 5.702, "alpha": 109.5, "beta": 109.13, "gamma": 90.43}, "sites": [["Mg", "2i", 0.2511, 0.6757, 0.4892], ["Fe", "1a", 0, 0, 0], ["Fe", "1e", 0.5, 0.5, 0], ["F", "2i", 0.1586, 0.4555, 0.6926], ["F", "2i", 0.1919, 0.9719, 0.7503], ["F", "2i", 0.2919, 0.7871, 0.2115], ["F", "2i", 0.3498, 0.3333, 0.2649]], "relaxed_in": "r²SCAN+U (U = 2.5 eV on Fe)", "starting_structure": "a calculated one from the Alexandria database"}, "ground_state": {"method": "r²SCAN+U", "program": "dft", "energy_above_hull_meV_per_atom": 74}, "notes_on_the_results": {"notes": ["By their coarse meshes of k-points, the list's energies can be several meV off.", "Its opposed Fe moments are equal, as in an antiferromagnet, and it counts as ferrimagnetic only because no symmetry relates their sites. Spins are opposed in all of the Fe1–Fe2 pairs at 3.70 Å and in all at 3.73 Å.", "No state is clearly lower than this one, of those found from 13 collinear starts. The list's distances and energies, per Fe, are from rougher runs with fewer k-points, on the structure relaxed from parallel spins. With the full k-points, and relaxed only where that promised a gain, this state lies 2.5 meV per Fe below parallel spins. Relaxing this order promised next to no gain, so its structure is the one to which the parallel start relaxed. The list leaves out further states, from −2.4 up.", "The electrons with a U may settle in several states, and this is the lowest that a search found in this cell."]}}